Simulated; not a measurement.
{"formula": "Ta3Mn4Al", "space_group": "P4/mmm", "property": "Bader charges", "method": {"name": "r²SCAN, with Bader's analysis of the density", "program": "our DFT code", "known_error": "In our tests on over 100 crystals, our DFT code's and VASP's mean charges of an element differed by 0.01 e in the median, and by about 0.3 e at most, in perchlorates, where our DFT code's match a calculation with all the electrons."}, "notes": ["Sites are numbered by element in the order of the structure's list, and are given only where an element's atoms differ by 0.05 e or more.", "A Bader charge is not an oxidation state: in a salt it's usually smaller, and in an alloy it also counts how the atoms share the space.", "Our own script averages the atoms' charges, and gives any maximum of the density on a bond between two like atoms of a non-metal or metalloid to those atoms.", "Electrons between the atoms, as in an electride, count as an atom's unless the density has a maximum there.", "The values leave out spin–orbit coupling.", "The remaining notes are on the crystal's structure and ground state.", "r²SCAN can give a metal moments that are too large, or that the real one lacks, and can choose the wrong order.", "r²SCAN's large moments on Mn made several metals' volumes over 5% too large in our tests."], "values": {"mean_charges_e": {"Ta": 0.62, "Mn": -0.56, "Al": 0.36}, "charges_of_unlike_sites_e": {"Ta1": 0.74, "Ta2": 0.57, "Mn1": -0.74, "Mn2": -0.38}, "mean_basin_volumes_Å3": {"Ta": 15.3, "Mn": 14.4, "Al": 13.1}}, "structure": {"cell": {"a": 3.059, "c": 12.466}, "sites": [["Ta", "1a", 0, 0, 0], ["Ta", "2g", 0, 0, 0.2432], ["Mn", "2h", 0.5, 0.5, 0.1227], ["Mn", "2h", 0.5, 0.5, 0.3764], ["Al", "1b", 0, 0, 0.5]], "relaxed_in": "r²SCAN", "starting_structure": "a calculated one from the Alexandria database"}, "ground_state": {"method": "r²SCAN", "program": "our DFT code", "energy_above_hull_meV_per_atom": 68, "magnetic_order": "ferromagnetic"}, "run_times": {"this_property": ["Our DFT code, r²SCAN single point with Bader charges (8 atoms, 768 k-points, spin-polarised): 81 s on 4 vCPUs (AMD EPYC)."]}}